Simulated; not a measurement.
{"formula": "NdCrOS2", "space_group": "C2/m", "property": "lattice thermal conductivity", "of": {"temperature_K": 600}, "method": {"name": "the phonons' Boltzmann equation with three-phonon, four-phonon and isotope scattering but none by spins, and wave-like tunnelling between branches, on forces from r²SCAN", "program": "Our DFT code, phono3py 4.13 and FourPhonon 1.3, with our own scripts for the force constants", "known_error": "In our test of r²SCAN near 300 K on 44 crystals that are bonded in three dimensions, it lay typically 13% above single crystals' measured values and 50% above polycrystals', and one in ten was off by a factor of 2. None of those was a metal or a magnet, or held hydrogen."}, "notes": ["The conductivity is a mean over directions, for the perfect lattice as it is at 0 K, whether or not that survives to this temperature.", "The forces are those of the ferromagnetic state that was calculated, at 0 K. Heat that the spins carry is left out, and so is their scattering of phonons. That scattering would lower the lattice's part, above all where the spins are disordered. In our test at 300 K, MnF₂, MnO and MnTe, and NiO and Fe₂O₃ with a U, came out at 0.7 to 1.4 times their measured conductivities, but Cr₂O₃ at 3.4 times.", "The strongest bonds set the cubic forces' share, which says little of a loosely held atom.", "The carriers' medians are weighted by the heat that each mode carries, and that of the free path needn't be the product of the other two. These medians follow whichever modes still carry the heat, so more scattering can raise them.", "Branches are counted from the lowest at each wavevector.", "The phonons' mesh has 910 wavevectors, and a listed mode's share of the heat is that of all its equivalent wavevectors together. The modes nearest Γ also stand for the longer waves that the mesh misses, so their shares, and those of the lowest frequencies, depend on the mesh.", "Tunnelling between branches is in the conductivity, and is left out of the shares of the heat and of the medians.", "The 4f levels of Nd, which scatter phonons and hold heat in a real crystal, are left out.", "An element's sites are numbered in the order in which the structure lists them.", "The heat capacity and the diffusivity too are the vibrations' alone.", "Wavevectors q are in the reciprocal axes of the conventional cell.", "Our tests of these vibrations against measurement had no crystal with a partly filled 4f shell in the core.", "The remaining notes are on the crystal's structure and ground state.", "Nd is calculated as trivalent, with its 4f electrons held in the core, so their moment and levels are left out. Its PAW file is pslibrary's, regenerated with an added f projector that was set by agreement with VASP.", "r²SCAN can choose the wrong magnetic order, or give one to a crystal that really has none."], "caution": "Some of these results are doubtful; see the notes after them.", "structure": {"cell": {"a": 11.519, "b": 3.694, "c": 7.926, "beta": 89.95}, "sites": [["Nd", "4i", 0.2345, 0, 0.707], ["Cr", "2a", 0, 0, 0], ["Cr", "2d", 0, 0.5, 0.5], ["O", "4i", 0.335, 0, 0.4401], ["S", "4i", 0.0438, 0, 0.3018], ["S", "4i", 0.3645, 0, 0.0296]], "relaxed_in": "r²SCAN", "starting_structure": "a measured one from the Crystallography Open Database"}, "values": {"conductivity_W_per_m_K": 4.0, "conductivity_by_axis_W_per_m_K": {"a": 3.5, "b": 5.7, "c": 3.0}, "isotopically_pure_conductivity_W_per_m_K": 4.1, "conductivity_in_100_nm_grains_W_per_m_K": 3.0, "conductivity_by_axis_within_one_100_nm_grain_W_per_m_K": {"a": 2.5, "b": 4.6, "c": 2.0}, "frequency_below_which_heat_is_carried_in_100_nm_grains_cm-1": {"50%": 86, "90%": 261}, "percent_of_heat_by_the_lowest_three_branches_in_100_nm_grains": 54, "lattice_thermal_diffusivity_mm2_per_s": 1.7, "isochoric_heat_capacity_MJ_per_m3_K": 2.36, "heat_carriers": {"median_free_path_nm": 21, "median_speed_km_per_s": 2.8, "median_lifetime_ps": 7.1, "percent_of_heat_capacity_that_carries_half_the_heat": 1.1}, "frequency_below_which_heat_is_carried_cm-1": {"50%": 66, "90%": 223}, "percent_of_heat_by_frequency_cm-1": {"0 to 50": 34, "50 to 100": 31, "100 to 150": 11, "150 to 200": 12, "200 to 250": 4, "250 to 300": 3, "over 300": 5}, "percent_of_heat_by_branch": {"1": 21, "2": 20, "3": 24, "4": 4, "5": 5, "6": 3, "7 to 30": 23}, "modes_that_carry_the_most_heat": [{"branch": 3, "at": "q = (0, 1/13, 0)", "equivalent_wavevectors": 2, "frequency_cm-1": 41, "speed_km_per_s": 5.8, "lifetime_ps": 30, "percent_of_heat": 3.0}, {"branch": 3, "at": "q = (0, 0, 1/7)", "equivalent_wavevectors": 2, "frequency_cm-1": 37, "speed_km_per_s": 6.1, "lifetime_ps": 30, "percent_of_heat": 2.7}, {"branch": 3, "at": "q = (1/5, 0, 0)", "equivalent_wavevectors": 2, "frequency_cm-1": 33, "speed_km_per_s": 5.6, "lifetime_ps": 31, "percent_of_heat": 2.3}, {"branch": 1, "at": "q = (1/5, 0, 0)", "equivalent_wavevectors": 2, "frequency_cm-1": 19, "speed_km_per_s": 3.2, "lifetime_ps": 72, "percent_of_heat": 1.7}, {"branch": 3, "at": "q = (1/5, 1/13, 0)", "equivalent_wavevectors": 4, "frequency_cm-1": 53, "speed_km_per_s": 5.6, "lifetime_ps": 12, "percent_of_heat": 1.7}, {"branch": 3, "at": "q = (0, 1/13, 1/7)", "equivalent_wavevectors": 4, "frequency_cm-1": 54, "speed_km_per_s": 5.4, "lifetime_ps": 12, "percent_of_heat": 1.6}, {"branch": 1, "at": "q = (1/5, 1/13, 0)", "equivalent_wavevectors": 4, "frequency_cm-1": 29, "speed_km_per_s": 3.2, "lifetime_ps": 34, "percent_of_heat": 1.6}, {"branch": 3, "at": "q = (1/5, 0, 1/7)", "equivalent_wavevectors": 2, "frequency_cm-1": 49, "speed_km_per_s": 5.6, "lifetime_ps": 22, "percent_of_heat": 1.5}], "heat_capacity_weighted_anharmonic_linewidth_percent_of_frequency": 1.9, "cubic_forces_at_classical_thermal_displacements_percent_of_harmonic": 21, "four_phonon_percent_of_heat_carrying_phonons_scattering": 8, "tunnelling_percent_of_conductivity": 5}, "ground_state": {"method": "r²SCAN", "program": "our DFT code", "energy_above_hull_meV_per_atom": 0, "magnetic_order_without_4f_moments": "ferromagnetic", "kind_of_order_is_decided_in_this_method": false}, "notes_on_the_results": {"notes": ["The force constants were fitted to the forces in 142 randomly displaced supercells, without the long-range forces of Born charges, which couldn't be calculated.", "The conductivity would be 9% higher without four-phonon scattering, and unchanged in the relaxation-time approximation.", "Our own correction for the longest sound waves, which phono3py's mesh samples poorly, gives 12% of the conductivity.", "The grains' walls are taken to scatter every phonon. The conductivity in grains includes 0.21 W/(m K) of tunnelling, which was calculated again with the walls' scattering added to the modes' widths. The values by axis within one grain include tunnelling.", "Tunnelling isn't calculated again for the mean values without four-phonon scattering and with one isotope of each element, but is held at 0.21 W/(m K).", "By the fitted force constants, the lowest optical mode at Γ is 100 cm⁻¹, moving the atoms mostly along a, with 98% of its kinetic energy on Nd; and the lowest mode of the waves that double the cell, at q = (0, 0, 1/2), is 54 cm⁻¹, moving the atoms mostly along a, with 68% of its kinetic energy on Nd, 13% on Cr (13% on Cr2) and 12% on S (11% on S1). A mode can be low because its atoms are heavy, so these shares needn't show which atom is held most loosely.", "A separate calculation of its harmonic spectrum, by frozen waves, found no imaginary mode at its own wavevectors.", "The remaining notes are on the crystal's structure and ground state.", "The magnetic order is undecided, since the lowest states are too close to rank with confidence.", "The gap depends on the order: in r²SCAN and on the same k-points, another state, with opposed spins and no net moment, has a gap that is 0.07 eV wider.", "Without a U, the gap in r²SCAN of a compound with moments on an open d shell can be several times too narrow."]}, "run_times": {"this_property": ["Drawing of randomly displaced supercells: 3 s on 4 vCPUs (Intel Xeon).", "Our DFT code, r²SCAN single point, 142 runs (spin-polarised): from 11 s (40 atoms, 2×2×2 k-mesh) to 50 s (50 atoms, 3×3×3 k-mesh) on 16 vCPUs (AMD EPYC), summing to 44 min.", "Our DFT code, r²SCAN single point, 4 runs (30 atoms, 2×2×2 k-mesh, spin-polarised): 24 to 25 s each on 4 vCPUs (AMD EPYC), summing to 97 s.", "Our DFT code, PBEsol+U single point, 13 runs (10 atoms, spin-polarised): from 6 s (30 k-points, light settings) to 34 s (240 k-points) on 4 vCPUs (AMD EPYC), summing to 3.0 min.", "Our DFT code, PBEsol+U single point (10 atoms, 588 k-points, spin-polarised): 26 s on 16 vCPUs (AMD EPYC).", "Our DFT code, PBEsol+U search for the lowest filling of the orbitals, 2 runs (10 atoms, 24 k-points, spin-polarised, light settings): 6 to 10 s each on 4 vCPUs (AMD EPYC).", "Our DFT code, PBEsol+U relaxation (10 atoms, 240 k-points, spin-polarised, 6 steps): 66 s on 16 vCPUs (AMD EPYC).", "Our DFT code, PBEsol+U single point with band energies, 3 runs (10 atoms, 588 k-points, spin-polarised): from 26 s (bands at 15 k-points) to 34 s (bands at 238 k-points) on 16 vCPUs (AMD EPYC), summing to 89 s.", "phono3py and FourPhonon, phonon Boltzmann transport with three-phonon scattering and randomly sampled four-phonon processes, after a fit of force constants to given forces (10 atoms, 910 three-phonon q-points): 4.9 min on 16 vCPUs (AMD EPYC).", "Together these used 14 vCPU-hours."]}}